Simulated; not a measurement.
{"formula": "LiAuNpTe3", "space_group": "Cmcm", "property": "magnetic ground state among collinear orders", "method": {"name": "r²SCAN+rVV10", "program": "dft", "known_error": "On compounds of Ce, Yb and the actinides in our tests, it told rightly whether a magnet has a net moment or is an antiferromagnet in 29 of 41, and gave moments to 30 of 43 that have no magnetic order."}, "notes": ["The moments are spins alone, and a site's is that within a sphere whose radius is about 0.4 of its atom's shortest bond.", "A label such as Te1 counts that element's sites, in the structure's order.", "The values with spin–orbit coupling rest on a further run, with no atom moved and the spins started along c. All the others leave it out. A small change in an actinide's spin doesn't show that the coupling matters little.", "A partly filled 5f shell has several states in r²SCAN, and a calculation can end in one that is up to 0.1 eV per atom above the lowest, with another gap and another ranking of the magnetic orders. In our tests, r²SCAN's volumes for metals with moments on uranium, plutonium or americium ran from 6% too small to 15% too large.", "The moments on neptunium are the spins alone, without the orbital moment, which opposes the spin and is usually as large or larger. The real moments on neptunium, and their order, may be quite different, and in many such metals they vanish.", "DFT can miss strong correlation in the 5f bands of neptunium, so the real states at the Fermi level may be quite different.", "r²SCAN+rVV10 can give a metal moments that are too large, or that the real one lacks, and can choose the wrong order."], "caution": "Some of these results are doubtful; see the notes after them.", "values": {"magnetic_order": "antiferromagnetic", "kind_of_order_is_decided_in_this_method": true, "net_moment_μB_per_formula_unit": 0.0, "site_moments_μB": {"Au": [0.03, -0.03, 0.0], "Np": [3.6, -3.6], "Te1": [0.06, -0.06, 0.0], "Te2": [0.08, -0.08]}, "with_spin_orbit": {"sizes_of_spin_moments_μB": {"Np": 3.41}}, "without_it_on_the_same_k_points": {"sizes_of_spin_moments_μB": {"Np": 3.6}}, "list_of_orders": [{"order": "the ground state's order (spins opposed in none of the Np–Np pairs at 4.21 Å, half at 5.57 Å and all at 7.68 Å)", "energy_meV_per_magnetic_atom": -16.6}, {"order": "spins opposed in none of the Np–Np pairs at 4.21 Å, all at 5.57 Å and all at 7.68 Å", "energy_meV_per_magnetic_atom": -16.3}, {"order": "spins opposed in none of the Np–Np pairs at 4.21 Å, none at 5.57 Å and all at 7.68 Å", "energy_meV_per_magnetic_atom": -12.5}, {"order": "spins opposed in all of the Np–Np pairs at 4.21 Å, none at 5.57 Å and half at 7.68 Å", "energy_meV_per_magnetic_atom": -7.1}, {"order": "parallel spins", "energy_meV_per_magnetic_atom": 0}]}, "structure": {"cell": {"a": 4.177, "b": 14.674, "c": 11.3}, "sites": [["Li", "4c", 0, 0.1715, 0.25], ["Au", "4c", 0, 0.5267, 0.25], ["Np", "4a", 0, 0, 0], ["Te", "4c", 0, 0.9053, 0.25], ["Te", "8f", 0, 0.3523, 0.5641]], "relaxed_in": "r²SCAN+rVV10", "starting_structure": "a calculated one from the Open Quantum Materials Database"}, "ground_state": {"method": "r²SCAN+rVV10", "program": "dft", "energy_above_hull_meV_per_atom": 83}, "notes_on_the_results": {"notes": ["By their coarse meshes of k-points, the list's energies can be several meV off.", "Spins are parallel out to 4.18 Å, and opposed in half of the Np–Np pairs at 5.65 Å and in half at 7.03 Å.", "This is the lowest state found from nine collinear starts. The list's distances and energies, per Np, are from rougher runs with fewer k-points, on the structure relaxed from parallel spins. With the two compared states relaxed and with the full k-points, this state lies 12.1 meV per Np below parallel spins. The list leaves out further states, from −6.5 up."]}}